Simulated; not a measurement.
{"material": "amorphous Nb₀.₉Sm₀.₁O₁.₇₅N₀.₄₄ on monolayer WSe₂", "family": "amorphous insulators on monolayer channels", "design": {"channel": "WSe2", "host": "Nb", "guest": "Sm", "share": 0.1, "nitrogen": 0.2}, "what": "one periodic stack of amorphous Nb₀.₉Sm₀.₁O₁.₇₅N₀.₄₄ and monolayer WSe₂, with two interfaces", "formula": "Nb34Sm4W12H8N18O68Se24", "method": "A stack is periodic, with one perfect trigonal prismatic sheet of 12 formula units between the two faces of a film of the insulator. The film was melted and quenched alone by the learned potential PET-MAD, with every mass set to 25 u, and four hydrogens on each face, which extra anions balance (two H₂O in an oxide). Restraints kept it within 21 Å, the anions apart, and each hydrogen on an anion near its face. That potential, with D3's dispersion, laid the sheet on the film and set the stack's height. Then r²SCAN+rVV10 relaxed its atoms for up to about eight steps at Γ, and r²SCAN at one other k-point lined up the sheet and the film's middle by the potentials at their atoms. The insulator's edges are medians over 5 cells of the glass alone, which PET-MAD quenched and r²SCAN relaxed. They are from PBE0 with 1/ε∞ of exact exchange, in one snapshot of PET-MAD's zero-point and 300 K vibrations. The sheet is cut from the 2H crystal, as r²SCAN+rVV10 relaxes that. Its edges are the free sheet's in HSE06, each moved as spin–orbit coupling moves r²SCAN's. The code is our DFT code, but for the crystal, the spin–orbit shifts and the glass's ε∞, which are VASP's.", "check_against_measurements": {"summary": "This method failed its check, against 20 barriers for holes by photoemission on MoS₂ and WS₂ of one or more layers. A change of insulator was 1.31 eV off (root mean square), where 0.5 was allowed and predicting no change gives 1.28. The values were 1.0 eV off, and the worst, one each of TiO₂ and ZnO, 2.5 eV. Three changes of channel on silica were 0.95 eV off, against 0.57. Six conduction edges by internal photoemission were from 0.4 eV too low to 1.4 eV too high. These figures are from before hydrogen was tethered to the anions in the melt. The channel's gap, which the barrier for electrons subtracts, is unchecked, as are the density, the permittivity and the bonds.", "properties": {}}, "known_limit": "Where our DFT code holds a lanthanide's 4f shell in the core, it uses pslibrary's PAW files with an added f projector. That projector was set by agreement with VASP, so a repeat in VASP isn't wholly independent.", "caveats": ["The barriers rest on the dipoles of the film's faces, which the potential and the assumed amount of hydrogen set, and the standard errors leave that out. The potential feels no long-range field, and nothing keeps a film unpolarised. So a stack's barriers are for the film's middle, between faces whose own can differ by 2 eV. An insulator that is grown on a sheet may meet it quite differently, and its screening of the sheet's gap isn't included.", "A stack has a gap if r²SCAN gives it over 0.3 eV at its one k-point. The others are averaged in, and the mean is unsound if they are the majority.", "The learned potential treated Sm as Y. DFT has Sm with its 4f shell in the core, so the edges leave out any 4f levels.", "By our own rule, a cell is partly crystallised if its cations' strongest Bragg peak is over half a perfect crystal's. Glassy ones have 0.15 to 0.4 of it, and some lie between.", "The hybrid's gaps of these glasses can miss those of real films by about 2 eV either way. Silica's is 9.9 eV against a measured 8.9 (Afanas'ev and Stesmans, 2000).", "The quick quench leaves defects in some films, such as molecules of water, or silicon with under four anions."], "this_stack": {"electron_barrier_ev": -0.883, "hole_barrier_ev": 3.051, "r2scan_gap_at_one_k_point_ev": 0.899}, "mean_of_all_stacks": {"electron_barrier_ev": -0.535, "hole_barrier_ev": 2.703, "percent_with_a_gap": 93.75}, "partly_crystallised": false, "strongest_bragg_peak_of_the_cations": 0.222, "closest_pair_across_without_hydrogen": {"atoms": "Se–O", "angstrom": 3.08}, "hydrogens_on_no_anion": 0, "oxygens_with_two_or_more_hydrogens": 1, "quench_ps": 14.1, "structure_from_learned_potential": {"lattice_angstrom": [[11.424, 0.0, 0.0], [-5.712, 9.894, 0.0], [0.0, 0.0, 25.955]], "sites_fractional": [["W", 0.1953, 0.6828, 0.0621], ["Se", 0.8623, 0.3489, 0.999], ["Se", 0.8617, 0.3491, 0.1268], ["W", 0.3617, 0.0158, 0.0619], ["Se", 0.028, 0.6818, 0.9983], ["Se", 0.0286, 0.6823, 0.1262], ["W", 0.1953, 0.1818, 0.063], ["Se", 0.8615, 0.849, 0.9987], ["Se", 0.8615, 0.8479, 0.1269], ["W", 0.362, 0.5147, 0.0626], ["Se", 0.0284, 0.182, 0.9992], ["Se", 0.029, 0.1825, 0.1272], ["W", 0.5301, 0.8497, 0.0617], ["Se", 0.1948, 0.5149, 0.9987], ["Se", 0.1964, 0.517, 0.1263], ["W", 0.5279, 0.3485, 0.0629], ["Se", 0.1943, 0.0153, 0.9983], ["Se", 0.1945, 0.014, 0.1263], ["W", 0.6953, 0.6816, 0.0626], ["Se", 0.3616, 0.3478, 0.9987], ["Se", 0.3617, 0.3489, 0.1272], ["W", 0.8621, 0.0155, 0.0633], ["Se", 0.5291, 0.6814, 0.9986], ["Se", 0.5284, 0.6825, 0.126], ["W", 0.6954, 0.1822, 0.063], ["Se", 0.3623, 0.849, 0.9978], ["Se", 0.3644, 0.8499, 0.1248], ["W", 0.8616, 0.5156, 0.0628], ["Se", 0.5294, 0.1828, 0.9986], ["Se", 0.5277, 0.1815, 0.1267], ["W", 0.0278, 0.8483, 0.0624], ["Se", 0.695, 0.5147, 0.9987], ["Se", 0.6947, 0.5152, 0.127], ["W", 0.0286, 0.3488, 0.0631], ["Se", 0.6976, 0.0175, 0.999], ["Se", 0.6943, 0.0145, 0.1269], ["Nb", 0.6909, 0.5191, 0.3218], ["O", 0.416, 0.0771, 0.5129], ["O", 0.9287, 0.3953, 0.6252], ["Nb", 0.9582, 0.663, 0.7091], ["O", 0.7674, 0.5452, 0.6505], ["Nb", 0.9552, 0.2479, 0.3795], ["O", 0.7128, 0.6744, 0.2884], ["O", 0.2618, 0.0986, 0.4413], ["N", 0.1111, 0.7854, 0.7477], ["O", 0.5143, 0.7771, 0.6633], ["Nb", 0.2552, 0.1803, 0.661], ["O", 0.4659, 0.617, 0.3394], ["O", 0.3263, 0.1438, 0.5875], ["Nb", 0.8936, 0.8671, 0.297], ["Nb", 0.785, 0.7325, 0.4126], ["O", 0.3165, 0.5605, 0.4756], ["O", 0.338, 0.8083, 0.8275], ["N", 0.6122, 0.0751, 0.4475], ["O", 0.9247, 0.8168, 0.7021], ["O", 0.1305, 0.9047, 0.5204], ["O", 0.0608, 0.6974, 0.4318], ["O", 0.0291, 0.5109, 0.2276], ["O", 0.4786, 0.0663, 0.7631], ["N", 0.0102, 0.8469, 0.2511], ["O", 0.108, 0.3691, 0.5358], ["N", 0.6669, 0.8037, 0.39], ["O", 0.42, 0.7042, 0.5599], ["N", 0.1263, 0.1484, 0.717], ["Nb", 0.2404, 0.3758, 0.4769], ["O", 0.6108, 0.6434, 0.4738], ["O", 0.0074, 0.0318, 0.333], ["O", 0.4811, 0.7451, 0.2403], ["Nb", 0.7618, 0.4653, 0.5778], ["O", 0.3009, 0.8727, 0.5897], ["Nb", 0.4403, 0.6366, 0.6181], ["N", 0.6495, 0.502, 0.5389], ["Nb", 0.9389, 0.1166, 0.7314], ["O", 0.8985, 0.8979, 0.5624], ["Sm", 0.6796, 0.9714, 0.6288], ["O", 0.2364, 0.5186, 0.6299], ["N", 0.2659, 0.2087, 0.3426], ["Nb", 0.4825, 0.7706, 0.8501], ["O", 0.3, 0.6713, 0.3919], ["O", 0.6992, 0.1537, 0.6737], ["O", 0.9389, 0.9769, 0.7775], ["O", 0.2679, 0.4225, 0.2844], ["O", 0.0063, 0.3381, 0.3154], ["O", 0.985, 0.2502, 0.674], ["Nb", 0.7468, 0.7198, 0.5378], ["Nb", 0.3596, 0.1185, 0.3177], ["O", 0.7637, 0.9164, 0.2762], ["Nb", 0.3061, 0.8967, 0.774], ["N", 0.1917, 0.9891, 0.6731], ["O", 0.9032, 0.7663, 0.356], ["O", 0.8199, 0.4671, 0.3026], ["O", 0.6873, 0.271, 0.5498], ["N", 0.3973, 0.4482, 0.4147], ["N", 0.4306, 0.2686, 0.6982], ["N", 0.586, 0.3043, 0.4523], ["O", 0.8719, 0.1215, 0.5823], ["Nb", 0.2078, 0.7697, 0.3873], ["N", 0.1095, 0.2514, 0.4163], ["Nb", 0.1119, 0.0862, 0.398], ["O", 0.6047, 0.7957, 0.7995], ["O", 0.034, 0.6459, 0.866], ["Nb", 0.0852, 0.3614, 0.6072], ["Nb", 0.5443, 0.1787, 0.7055], ["O", 0.4544, 0.056, 0.6495], ["O", 0.891, 0.6733, 0.5665], ["O", 0.7973, 0.083, 0.3752], ["O", 0.8815, 0.2313, 0.7587], ["O", 0.7942, 0.9713, 0.6982], ["O", 0.9553, 0.958, 0.4295], ["O", 0.3334, 0.9066, 0.433], ["Sm", 0.7823, 0.2872, 0.4756], ["Nb", 0.4552, 0.6535, 0.4147], ["O", 0.645, 0.7278, 0.5923], ["N", 0.3655, 0.3313, 0.5051], ["O", 0.5827, 0.5726, 0.7197], ["N", 0.23, 0.9388, 0.3418], ["O", 0.2416, 0.7683, 0.2229], ["N", 0.118, 0.679, 0.3181], ["O", 0.7441, 0.8924, 0.4985], ["Sm", 0.3818, 0.8436, 0.5149], ["O", 0.8679, 0.7276, 0.4757], ["N", 0.3231, 0.039, 0.2496], ["O", 0.5708, 0.8835, 0.8984], ["O", 0.5654, 0.0084, 0.5686], ["O", 0.5119, 0.8183, 0.456], ["Nb", 0.1691, 0.8473, 0.2712], ["Nb", 0.5745, 0.4527, 0.6721], ["O", 0.8169, 0.6277, 0.7666], ["Sm", 0.734, 0.7737, 0.7448], ["Nb", 0.6973, 0.9646, 0.4362], ["O", 0.4033, 0.5912, 0.8771], ["O", 0.171, 0.2541, 0.6182], ["O", 0.5181, 0.8934, 0.3302], ["Nb", 0.9143, 0.049, 0.5278], ["O", 0.3379, 0.8334, 0.7107], ["O", 0.2283, 0.0077, 0.792], ["O", 0.0667, 0.6962, 0.6471], ["Nb", 0.0858, 0.9598, 0.7415], ["Nb", 0.3758, 0.4009, 0.3363], ["O", 0.9564, 0.498, 0.7254], ["N", 0.5136, 0.3764, 0.3041], ["O", 0.922, 0.37, 0.4101], ["Nb", 0.5367, 0.4376, 0.4682], ["Nb", 0.9989, 0.4991, 0.2937], ["O", 0.858, 0.1334, 0.472], ["Nb", 0.8633, 0.3248, 0.6948], ["Nb", 0.5798, 0.7969, 0.3029], ["Nb", 0.0136, 0.6831, 0.5073], ["N", 0.6783, 0.5428, 0.394], ["Nb", 0.2395, 0.085, 0.5191], ["Nb", 0.5133, 0.1386, 0.5801], ["O", 0.4632, 0.4746, 0.6255], ["O", 0.1657, 0.6853, 0.5229], ["O", 0.1064, 0.1419, 0.5142], ["Nb", 0.2385, 0.8525, 0.6535], ["Nb", 0.4782, 0.1149, 0.4329], ["O", 0.8928, 0.4902, 0.5162], ["O", 0.5999, 0.3125, 0.6233], ["O", 0.6996, 0.3432, 0.7223], ["O", 0.5034, 0.1418, 0.3597], ["H", 0.403, 0.7557, 0.2335], ["H", 0.1789, 0.6717, 0.2175], ["H", 0.1839, 0.3463, 0.2735], ["H", 0.3572, 0.0726, 0.2134], ["H", 0.7639, 0.5375, 0.7801], ["H", 0.0224, 0.6576, 0.8299], ["H", 0.4084, 0.5651, 0.912], ["H", 0.1295, 0.6807, 0.8697]]}, "structure_after_r2scan": {"lattice_angstrom": [[11.424, 0.0, 0.0], [-5.712, 9.894, 0.0], [0.0, 0.0, 25.955]], "sites_fractional": [["W", 0.2263, 0.7218, 0.0607], ["Se", 0.8927, 0.3875, 0.9957], ["Se", 0.891, 0.3862, 0.1243], ["W", 0.3929, 0.0544, 0.0598], ["Se", 0.0597, 0.7209, 0.996], ["Se", 0.0585, 0.7211, 0.1244], ["W", 0.2259, 0.2218, 0.0602], ["Se", 0.8928, 0.888, 0.9957], ["Se", 0.8925, 0.8877, 0.1247], ["W", 0.3931, 0.5544, 0.0604], ["Se", 0.059, 0.2213, 0.996], ["Se", 0.0591, 0.2212, 0.1248], ["W", 0.5597, 0.8882, 0.0598], ["Se", 0.2256, 0.5549, 0.9964], ["Se", 0.2264, 0.5543, 0.1247], ["W", 0.5596, 0.3879, 0.0602], ["Se", 0.2256, 0.0545, 0.9958], ["Se", 0.2259, 0.0545, 0.1239], ["W", 0.727, 0.7208, 0.0602], ["Se", 0.3928, 0.388, 0.9959], ["Se", 0.3931, 0.3879, 0.1247], ["W", 0.8925, 0.0544, 0.0603], ["Se", 0.5603, 0.721, 0.9963], ["Se", 0.5607, 0.7216, 0.1242], ["W", 0.7257, 0.2204, 0.0599], ["Se", 0.392, 0.8874, 0.9958], ["Se", 0.3942, 0.8889, 0.1244], ["W", 0.8925, 0.5539, 0.0602], ["Se", 0.5593, 0.2211, 0.9956], ["Se", 0.5592, 0.2209, 0.1244], ["W", 0.0587, 0.8874, 0.0601], ["Se", 0.7264, 0.5542, 0.9957], ["Se", 0.7262, 0.5541, 0.1248], ["W", 0.0588, 0.3875, 0.0604], ["Se", 0.7264, 0.0542, 0.9956], ["Se", 0.7256, 0.0541, 0.1246], ["Nb", 0.682, 0.5078, 0.3232], ["O", 0.4091, 0.069, 0.5125], ["O", 0.9172, 0.3811, 0.6246], ["Nb", 0.9421, 0.6485, 0.7026], ["O", 0.7563, 0.5316, 0.6519], ["Nb", 0.9553, 0.2453, 0.3752], ["O", 0.7119, 0.6689, 0.2918], ["O", 0.2486, 0.0833, 0.4423], ["N", 0.1017, 0.7698, 0.738], ["O", 0.5343, 0.7332, 0.6798], ["Nb", 0.2445, 0.1656, 0.6602], ["O", 0.4647, 0.6094, 0.3411], ["O", 0.3184, 0.1359, 0.587], ["Nb", 0.8952, 0.8596, 0.298], ["Nb", 0.7849, 0.7274, 0.4132], ["O", 0.33, 0.5664, 0.4834], ["O", 0.3223, 0.7758, 0.8229], ["N", 0.6072, 0.0666, 0.446], ["O", 0.9107, 0.8027, 0.698], ["O", 0.1149, 0.8928, 0.5243], ["O", 0.0559, 0.6927, 0.4365], ["O", 0.0154, 0.5167, 0.2289], ["O", 0.4611, 0.0352, 0.7649], ["N", 0.0126, 0.8376, 0.2529], ["O", 0.1046, 0.3654, 0.5354], ["N", 0.6667, 0.7971, 0.3906], ["O", 0.4317, 0.735, 0.5854], ["N", 0.1131, 0.132, 0.7149], ["Nb", 0.2369, 0.3774, 0.4793], ["O", 0.6041, 0.636, 0.4726], ["O", 0.0052, 0.0253, 0.3359], ["O", 0.4821, 0.7337, 0.2402], ["Nb", 0.7466, 0.4529, 0.5785], ["O", 0.2926, 0.8773, 0.5878], ["Nb", 0.4282, 0.6116, 0.6305], ["N", 0.6369, 0.4893, 0.5376], ["Nb", 0.928, 0.1024, 0.7317], ["O", 0.8586, 0.8912, 0.573], ["Sm", 0.6715, 0.9198, 0.6181], ["O", 0.2268, 0.5025, 0.6335], ["N", 0.258, 0.1974, 0.3452], ["Nb", 0.4772, 0.7635, 0.852], ["O", 0.296, 0.6623, 0.3964], ["O", 0.6869, 0.1428, 0.6743], ["O", 0.9266, 0.9607, 0.7747], ["O", 0.26, 0.418, 0.2873], ["O", 0.9989, 0.325, 0.3095], ["O", 0.9829, 0.2484, 0.6764], ["Nb", 0.7322, 0.7058, 0.5375], ["Nb", 0.3513, 0.1083, 0.3185], ["O", 0.7667, 0.9089, 0.2769], ["Nb", 0.2861, 0.8673, 0.7725], ["N", 0.1764, 0.9739, 0.669], ["O", 0.9074, 0.7636, 0.3586], ["O", 0.8074, 0.452, 0.3052], ["O", 0.6814, 0.2613, 0.5496], ["N", 0.3896, 0.4428, 0.416], ["N", 0.4143, 0.2379, 0.6991], ["N", 0.5689, 0.2913, 0.4517], ["O", 0.8823, 0.1338, 0.5813], ["Nb", 0.199, 0.7567, 0.3889], ["N", 0.105, 0.2506, 0.4173], ["Nb", 0.1025, 0.083, 0.4014], ["O", 0.6063, 0.8023, 0.8028], ["O", 0.0404, 0.6966, 0.855], ["Nb", 0.0723, 0.3457, 0.6076], ["Nb", 0.5307, 0.1501, 0.7081], ["O", 0.444, 0.0439, 0.6492], ["O", 0.8731, 0.6669, 0.5688], ["O", 0.7959, 0.0814, 0.3757], ["O", 0.8657, 0.2161, 0.7578], ["O", 0.7915, 0.9688, 0.6931], ["O", 0.9384, 0.9549, 0.4318], ["O", 0.3275, 0.8964, 0.4351], ["Sm", 0.7781, 0.2881, 0.4724], ["Nb", 0.4568, 0.6498, 0.4155], ["O", 0.6166, 0.6913, 0.5906], ["N", 0.3537, 0.3237, 0.5068], ["O", 0.564, 0.5284, 0.7312], ["N", 0.2354, 0.9259, 0.3433], ["O", 0.2506, 0.7592, 0.2267], ["N", 0.1083, 0.6666, 0.3222], ["O", 0.7339, 0.886, 0.5011], ["Sm", 0.373, 0.8197, 0.5169], ["O", 0.8621, 0.7261, 0.4784], ["N", 0.3164, 0.0326, 0.2503], ["O", 0.5504, 0.8839, 0.8993], ["O", 0.5654, 0.0029, 0.5681], ["O", 0.513, 0.8145, 0.455], ["Nb", 0.1708, 0.8353, 0.2719], ["Nb", 0.5652, 0.4234, 0.6803], ["O", 0.8128, 0.6217, 0.7649], ["Sm", 0.7086, 0.755, 0.7417], ["Nb", 0.6977, 0.9604, 0.436], ["O", 0.4143, 0.5855, 0.8774], ["O", 0.1595, 0.2417, 0.6169], ["O", 0.5185, 0.8816, 0.3307], ["Nb", 0.9083, 0.0449, 0.5286], ["O", 0.3301, 0.8165, 0.7067], ["O", 0.2114, 0.9842, 0.7884], ["O", 0.0554, 0.6816, 0.6406], ["Nb", 0.0724, 0.943, 0.7382], ["Nb", 0.3654, 0.3903, 0.338], ["O", 0.9311, 0.4814, 0.7241], ["N", 0.5039, 0.3687, 0.3063], ["O", 0.9254, 0.3709, 0.4042], ["Nb", 0.5247, 0.4256, 0.4681], ["Nb", 0.9879, 0.4887, 0.2941], ["O", 0.8502, 0.1265, 0.4746], ["Nb", 0.8496, 0.3078, 0.6942], ["Nb", 0.5808, 0.7873, 0.3019], ["Nb", 0.0063, 0.679, 0.5111], ["N", 0.6792, 0.5362, 0.3955], ["Nb", 0.2323, 0.0732, 0.5204], ["Nb", 0.5069, 0.1261, 0.5798], ["O", 0.451, 0.4523, 0.6336], ["O", 0.1509, 0.6685, 0.5285], ["O", 0.0975, 0.1275, 0.5139], ["Nb", 0.2255, 0.838, 0.6517], ["Nb", 0.4682, 0.0981, 0.4313], ["O", 0.8832, 0.4866, 0.5188], ["O", 0.5873, 0.3016, 0.6209], ["O", 0.6729, 0.3287, 0.7215], ["O", 0.5006, 0.1372, 0.3597], ["H", 0.4055, 0.7474, 0.2327], ["H", 0.1862, 0.666, 0.2164], ["H", 0.1805, 0.3441, 0.2719], ["H", 0.2988, 0.0601, 0.2148], ["H", 0.757, 0.5308, 0.7776], ["H", 0.9787, 0.6328, 0.8299], ["H", 0.4128, 0.5534, 0.9119], ["H", 0.0885, 0.6536, 0.8683]]}, "definitions": "The barrier for holes is the channel's valence edge less the insulator's, and that for electrons is the insulator's conduction edge less the channel's. By our own rule, the glass's valence edge passes over one filled level for every 20 anions, which in oxides usually puts it 0.2 to 0.7 eV under the highest, and with nitrogen can put it further. Its conduction edge passes over up to as many empty levels that are spread over fewer than ten atoms.", "run_times": ["r²SCAN and HSE06 on the channel in our DFT code, 2 runs (3 to 12 atoms): 24 to 45 s each on 16 vCPUs (AMD EPYC, Intel Xeon).", "melt, quench and vibrations of the glass with PET-MAD, 6 runs (102 atoms): 1,970 to 2,601 s each on 4 vCPUs (AMD EPYC).", "r²SCAN relaxation of the glass in our DFT code, 5 runs (102 atoms): 301 to 576 s each on 16 vCPUs (AMD EPYC).", "levels of the glass in our DFT code, once with HSE06 and twice with dielectric-dependent PBE0, 5 runs (102 atoms): 281 to 441 s each on 16 vCPUs (AMD EPYC, Intel Xeon).", "r²SCAN relaxation of the glass in our DFT code, with no result: 318 s on 16 vCPUs (AMD EPYC).", "melt and quench of the film with PET-MAD, 16 runs (132 atoms): 1,771 to 2,637 s each on 4 vCPUs (AMD EPYC).", "relaxation of the sheet on the film with PET-MAD and D3, 16 runs (168 atoms): 226 to 807 s each on 4 vCPUs (AMD EPYC, Intel Xeon).", "r²SCAN+rVV10 relaxation of the stack in our DFT code, 16 runs (168 atoms): 99 to 246 s each on 16 vCPUs (AMD EPYC, Intel Xeon)."]}